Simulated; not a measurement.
{"formula": "Y10PdAl3", "space_group": "P6_3/mmc", "property": "Bader charges", "method": {"name": "r²SCAN, with Bader's analysis of the density", "program": "our DFT code", "known_error": "In our tests on over 100 crystals, our DFT code's and VASP's mean charges of an element differed by 0.01 e in the median, and by about 0.3 e at most, in perchlorates, where our DFT code's match a calculation with all the electrons."}, "notes": ["Sites are numbered by element in the order of the structure's list, and are given only where an element's atoms differ by 0.05 e or more.", "A Bader charge is not an oxidation state: in a salt it's usually smaller, and in an alloy it also counts how the atoms share the space.", "Our own script averages the atoms' charges, and gives any maximum of the density on a bond between two like atoms of a non-metal or metalloid to those atoms.", "Electrons between the atoms, as in an electride, count as an atom's unless the density has a maximum there."], "caution": "The crystal's structure or ground state is in some doubt; see the notes after the results.", "structure": {"cell": {"a": 9.768, "c": 9.491}, "sites": [["Y", "2a", 0, 0, 0], ["Y", "6h", 0.5436, 0.0872, 0.25], ["Y", "12k", 0.205, 0.41, 0.0597], ["Pd", "2c", "1/3", "2/3", 0.25], ["Al", "6h", 0.8827, 0.7654, 0.25]], "relaxed_in": "r²SCAN", "starting_structure": "a calculated one from the Open Quantum Materials Database"}, "values": {"mean_charges_e": {"Y": 0.99, "Pd": -2.87, "Al": -2.12}, "charges_of_unlike_sites_e": {"Y1": 1.1, "Y2": 0.67, "Y3": 1.14}, "mean_basin_volumes_Å3": {"Y": 23.3, "Pd": 37.2, "Al": 38.2}, "electrons_outside_the_atoms_per_formula_unit": 0.71}, "ground_state": {"method": "r²SCAN", "program": "our DFT code", "energy_above_hull_meV_per_atom": 7, "magnetic_order": "ferromagnetic", "kind_of_order_is_decided_in_this_method": false}, "notes_on_the_results": {"notes": ["The density has maxima away from the nuclei, whose 0.71 electrons per formula unit belong to no atom.", "The remaining notes are on the crystal's structure and ground state.", "The magnetic order is undecided, since the lowest states are too close to rank with confidence. DFT often gives a metal weak moments that the real one lacks, so this one's may not be real."]}, "run_times": {"this_property": ["Our DFT code, r²SCAN single point with Bader charges (28 atoms, 6×6×6 k-mesh, spin-polarised): 2.5 min on 16 vCPUs (AMD EPYC)."]}}